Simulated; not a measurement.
{"formula": "Nd5As2O10Cl", "space_group": "C2/m", "property": "infrared spectrum", "method": {"name": "r²SCAN, from the harmonic vibrations at Γ and the Born charges", "program": "our DFT code", "known_error": "In our tests of r²SCAN on 200 measured infrared and Raman lines of 41 crystals, half of the frequencies were within 1.6% and nine in ten within 7%, soft ones worst, but no intensity was compared with a measurement; none of those tests used our PAW files with 4f in the core."}, "notes": ["By symmetry, the optical modes are 14Ag + 10Bg, seen in Raman spectra alone; and 11Au + 16Bu, seen in infrared spectra alone.", "Only a few kinds of bond are examined in naming a mode's motion, so it may also stretch others.", "The lines are at their harmonic, transverse frequencies. Stability away from Γ wasn't calculated. Intensities are areas, averaged over directions and for a mole of the formula as it's written. A relative one has the largest as 100, and is null where symmetry forbids the line. Brackets give the direction of the field that is absorbed. Only the main shares of the kinetic energy are given.", "The remaining notes are on the crystal's structure and ground state.", "Nd is calculated as trivalent, with its 4f electrons held in the core, so their moment and levels are left out. Its PAW file is pslibrary's, regenerated with an added f projector that was set by agreement with VASP.", "The gap in r²SCAN is usually too narrow, but the 4f levels that are left out, above all Pr's and Tb's, can really lie inside a wide gap, and make the real one narrower still."], "caution": "Some of these results are doubtful; see the notes after them.", "structure": {"cell": {"a": 12.483, "b": 5.695, "c": 9.069, "beta": 116.65}, "sites": [["Nd", "2a", 0, 0, 0], ["Nd", "4i", 0.2525, 0, 0.8703], ["Nd", "4i", 0.5015, 0, 0.2936], ["As", "4i", 0.2159, 0, 0.3911], ["O", "4i", 0.3587, 0, 0.3962], ["O", "8j", 0.1199, 0.2536, 0.9153], ["O", "8j", 0.1424, 0.2333, 0.2474], ["Cl", "2c", 0, 0, 0.5]], "relaxed_in": "r²SCAN", "starting_structure": "a calculated one from the Materials Project"}, "values": {"infrared_active_lines": 27, "strongest_line_cm-1": 615, "its_intensity_km_per_mol": 1757, "total_intensity_km_per_mol": 13929, "highest_polar_longitudinal_frequency_cm-1": 767, "lines": [{"frequency_cm-1": 45, "symmetry": "Au (∥ b)", "relative_intensity": 12, "raman_active": false, "kinetic_energy": "Cl 58%, O 27%"}, {"frequency_cm-1": 46, "symmetry": "Bu (⊥ b)", "relative_intensity": 9, "raman_active": false, "kinetic_energy": "Cl 93%"}, {"frequency_cm-1": 85, "symmetry": "Bg", "relative_intensity": null, "raman_active": true, "kinetic_energy": "Nd 60%, As 29%"}, {"frequency_cm-1": 95, "symmetry": "Ag", "relative_intensity": null, "raman_active": true, "kinetic_energy": "Nd 69%, As 21%"}, {"frequency_cm-1": 108, "symmetry": "Bu (⊥ b)", "relative_intensity": 6, "raman_active": false, "kinetic_energy": "Nd 64%, Cl 20%"}, {"frequency_cm-1": 110, "symmetry": "Au (∥ b)", "relative_intensity": 0, "raman_active": false, "kinetic_energy": "Nd 86%"}, {"frequency_cm-1": 113, "symmetry": "Bu (⊥ b)", "relative_intensity": 1, "raman_active": false, "kinetic_energy": "Nd 91%"}, {"frequency_cm-1": 116, "symmetry": "Ag", "relative_intensity": null, "raman_active": true, "kinetic_energy": "Nd 95%"}, {"frequency_cm-1": 137, "symmetry": "Bg", "relative_intensity": null, "raman_active": true, "kinetic_energy": "As 47%, Nd 33%, O 20%"}, {"frequency_cm-1": 140, "symmetry": "Au (∥ b)", "relative_intensity": 0, "raman_active": false, "kinetic_energy": "Nd 45%, As 39%"}, {"frequency_cm-1": 144, "symmetry": "Bu (⊥ b)", "relative_intensity": 0, "raman_active": false, "kinetic_energy": "Nd 81%"}, {"frequency_cm-1": 150, "symmetry": "Bu (⊥ b)", "relative_intensity": 7, "raman_active": false, "kinetic_energy": "Cl 59%, Nd 38%"}, {"frequency_cm-1": 154, "symmetry": "Ag", "relative_intensity": null, "raman_active": true, "kinetic_energy": "Nd 79%, As 17%"}, {"frequency_cm-1": 160, "symmetry": "Bg", "relative_intensity": null, "raman_active": true, "kinetic_energy": "Nd 76%, O 24%"}, {"frequency_cm-1": 162, "symmetry": "Au (∥ b)", "relative_intensity": 1, "raman_active": false, "kinetic_energy": "Nd 68%, O 16%, As 16%"}, {"frequency_cm-1": 178, "symmetry": "Ag", "relative_intensity": null, "raman_active": true, "kinetic_energy": "Nd 42%, As 42%, O 15%", "motion": "shifts AsO₃ groups"}, {"frequency_cm-1": 179, "symmetry": "Bu (⊥ b)", "relative_intensity": 17, "raman_active": false, "kinetic_energy": "Nd 55%, O 22%, As 21%"}, {"frequency_cm-1": 197, "symmetry": "Bu (⊥ b)", "relative_intensity": 10, "raman_active": false, "kinetic_energy": "Nd 43%, As 40%"}, {"frequency_cm-1": 200, "symmetry": "Ag", "relative_intensity": null, "raman_active": true, "kinetic_energy": "Nd 65%, As 24%"}, {"frequency_cm-1": 204, "symmetry": "Bg", "relative_intensity": null, "raman_active": true, "kinetic_energy": "O 79%, Nd 21%", "motion": "turns AsO₃ groups"}, {"frequency_cm-1": 205, "symmetry": "Ag", "relative_intensity": null, "raman_active": true, "kinetic_energy": "As 42%, Nd 40%, O 19%", "motion": "shifts AsO₃ groups"}, {"frequency_cm-1": 213, "symmetry": "Au (∥ b)", "relative_intensity": 0, "raman_active": false, "kinetic_energy": "O 72%, Cl 21%", "motion": "turns AsO₃ groups"}, {"frequency_cm-1": 214, "symmetry": "Bu (⊥ b)", "relative_intensity": 20, "raman_active": false, "kinetic_energy": "Nd 59%, As 25%"}, {"frequency_cm-1": 247, "symmetry": "Ag", "relative_intensity": null, "raman_active": true, "kinetic_energy": "O 92%", "motion": "turns AsO₃ groups"}, {"frequency_cm-1": 257, "symmetry": "Au (∥ b)", "relative_intensity": 8, "raman_active": false, "kinetic_energy": "O 95%", "motion": "turns AsO₃ groups"}, {"frequency_cm-1": 262, "symmetry": "Bg", "relative_intensity": null, "raman_active": true, "kinetic_energy": "O 96%", "motion": "turns AsO₃ groups"}, {"frequency_cm-1": 267, "symmetry": "Bu (⊥ b)", "relative_intensity": 65, "raman_active": false, "kinetic_energy": "O 83%", "motion": "turns AsO₃ groups"}, {"frequency_cm-1": 299, "symmetry": "Au (∥ b)", "relative_intensity": 62, "raman_active": false, "kinetic_energy": "O 93%", "motion": "stretches Nd–O"}, {"frequency_cm-1": 314, "symmetry": "Au (∥ b)", "relative_intensity": 6, "raman_active": false, "kinetic_energy": "O 95%", "motion": "stretches Nd–O"}, {"frequency_cm-1": 324, "symmetry": "Bg", "relative_intensity": null, "raman_active": true, "kinetic_energy": "O 96%", "motion": "stretches Nd–O"}, {"frequency_cm-1": 334, "symmetry": "Bg", "relative_intensity": null, "raman_active": true, "kinetic_energy": "O 96%", "motion": "bends AsO₃ groups"}, {"frequency_cm-1": 335, "symmetry": "Au (∥ b)", "relative_intensity": 73, "raman_active": false, "kinetic_energy": "O 92%", "motion": "bends AsO₃ groups"}, {"frequency_cm-1": 335, "symmetry": "Bu (⊥ b)", "relative_intensity": 97, "raman_active": false, "kinetic_energy": "O 86%", "motion": "stretches Nd–O"}, {"frequency_cm-1": 370, "symmetry": "Ag", "relative_intensity": null, "raman_active": true, "kinetic_energy": "O 93%", "motion": "stretches Nd–O"}, {"frequency_cm-1": 372, "symmetry": "Bg", "relative_intensity": null, "raman_active": true, "kinetic_energy": "O 99%", "motion": "stretches Nd–O"}, {"frequency_cm-1": 385, "symmetry": "Ag", "relative_intensity": null, "raman_active": true, "kinetic_energy": "O 87%", "motion": "bends AsO₃ groups"}, {"frequency_cm-1": 396, "symmetry": "Au (∥ b)", "relative_intensity": 17, "raman_active": false, "kinetic_energy": "O 97%", "motion": "stretches Nd–O"}, {"frequency_cm-1": 401, "symmetry": "Bu (⊥ b)", "relative_intensity": 58, "raman_active": false, "kinetic_energy": "O 85%", "motion": "bends AsO₃ groups"}, {"frequency_cm-1": 424, "symmetry": "Bu (⊥ b)", "relative_intensity": 40, "raman_active": false, "kinetic_energy": "O 90%", "motion": "bends AsO₃ groups"}, {"frequency_cm-1": 438, "symmetry": "Bg", "relative_intensity": null, "raman_active": true, "kinetic_energy": "O 98%", "motion": "stretches Nd–O"}, {"frequency_cm-1": 457, "symmetry": "Ag", "relative_intensity": null, "raman_active": true, "kinetic_energy": "O 95%", "motion": "bends AsO₃ groups"}, {"frequency_cm-1": 481, "symmetry": "Bu (⊥ b)", "relative_intensity": 42, "raman_active": false, "kinetic_energy": "O 94%", "motion": "stretches Nd–O"}, {"frequency_cm-1": 518, "symmetry": "Ag", "relative_intensity": null, "raman_active": true, "kinetic_energy": "O 100%", "motion": "stretches Nd–O"}, {"frequency_cm-1": 547, "symmetry": "Bu (⊥ b)", "relative_intensity": 0, "raman_active": false, "kinetic_energy": "O 98%", "motion": "stretches Nd–O"}, {"frequency_cm-1": 554, "symmetry": "Ag", "relative_intensity": null, "raman_active": true, "kinetic_energy": "O 97%", "motion": "stretches Nd–O"}, {"frequency_cm-1": 556, "symmetry": "Au (∥ b)", "relative_intensity": 91, "raman_active": false, "kinetic_energy": "O 83%, As 17%", "motion": "stretches As–O antisymmetrically"}, {"frequency_cm-1": 565, "symmetry": "Bg", "relative_intensity": null, "raman_active": true, "kinetic_energy": "O 83%, As 17%", "motion": "stretches As–O antisymmetrically"}, {"frequency_cm-1": 615, "symmetry": "Bu (⊥ b)", "relative_intensity": 100, "raman_active": false, "kinetic_energy": "O 83%, As 16%", "motion": "stretches As–O antisymmetrically"}, {"frequency_cm-1": 643, "symmetry": "Ag", "relative_intensity": null, "raman_active": true, "kinetic_energy": "O 85%", "motion": "stretches As–O antisymmetrically"}, {"frequency_cm-1": 723, "symmetry": "Bu (⊥ b)", "relative_intensity": 48, "raman_active": false, "kinetic_energy": "O 91%", "motion": "stretches As–O symmetrically"}, {"frequency_cm-1": 756, "symmetry": "Ag", "relative_intensity": null, "raman_active": true, "kinetic_energy": "O 91%", "motion": "stretches As–O symmetrically"}]}, "ground_state": {"method": "r²SCAN", "program": "our DFT code", "energy_above_hull_meV_per_atom": 0, "magnetic_order_without_4f_moments": "none"}, "notes_on_the_results": {"notes": ["The second strongest line, at 335 cm⁻¹, is 97% as strong as the strongest, so a small error could make them change places.", "The Born charges, as means over directions and each element's atoms, are 4.00 for Nd, 2.70 for As, −2.39 for O and −1.48 for Cl. A line's dipole needn't follow from the mean Born charges, since their principal values run from 2.02 to 3.30 for As and from −3.97 to −1.11 for O."]}, "run_times": {"this_property": ["Our DFT code, r²SCAN DFPT Γ-point phonons, permittivity and Born charges with their ground state (18 atoms, 36 k-points, 96-point k-mesh for the field's response in a reduced basis): 12 min on 16 vCPUs (AMD EPYC)."]}}